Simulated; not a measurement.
{"formula": "Y3Mg3CuZn2", "space_group": "P-62m", "property": "phonon-limited electrical resistivity", "method": {"name": "Harmonic phonons and their coupling to the electrons by linear response in r²SCAN, without spin–orbit coupling, and then the Boltzmann equation, whose result our own script scales to the converged plasma energy", "program": "dft", "known_error": "In our tests it gave 0.35 to 1.6 times the measured resistivities of 37 compounds, and typically 0.85 times."}, "notes": ["The mesh of phonons stands for a supercell 12 Å wide. The electrons' smearing of 0.4 eV, with which the phonons were calculated, can hide a weak charge-density wave. For the sums over the Fermi surface, the phonons and their coupling were interpolated onto a much denser mesh.", "The resistivity that is given without an axis is the inverse of the conductivity's mean over directions, the mean free path is a mean too, and the plasma energy a root mean square.", "In our tests on 20 superconductors, λ in r²SCAN was typically 1.5 times the value inferred from experiment."], "caution": "Some of these results are doubtful; see the notes after them.", "values": {"resistivity_300K_microohm_cm": 44, "resistivity_by_axis_300K_microohm_cm": {"a": 62, "c": 28}, "resistivity_rise_300K_percent_per_K": 0.35, "resistivity_77K_microohm_cm": 8.1, "resistivity_of_8nm_wire_along_best_of_three_axes_300K_microohm_cm": 33, "current_weighted_mean_free_path_300K_nm": 4.0, "drude_lifetime_300K_fs": 8.3, "electronic_thermal_conductivity_by_wiedemann_franz_300K_W_per_m_K": 17, "plasma_energy_eV": 3.7, "plasma_energy_by_axis_eV": {"a": 2.9, "c": 4.8}, "root_mean_square_fermi_speed_1e6_m_per_s": 0.38, "states_of_both_spins_at_fermi_level_per_eV_per_atom": 0.78, "electron_phonon_coupling_lambda": 0.46, "transport_electron_phonon_coupling": 0.51, "phonon_energy_below_which_half_of_the_transport_coupling_lies_meV": 13, "phonon_energy_below_which_half_of_the_resistivity_at_77K_lies_meV": 11}, "structure": {"cell": {"a": 7.48, "c": 4.128}, "sites": [["Y", "3f", 0.4089, 0, 0], ["Mg", "3g", 0.7599, 0, 0.5], ["Cu", "1a", 0, 0, 0], ["Zn", "2d", "1/3", "2/3", 0.5]], "relaxed_in": "r²SCAN", "starting_structure": "a calculated one from the Open Quantum Materials Database"}, "ground_state": {"method": "r²SCAN", "program": "dft", "energy_above_hull_meV_per_atom": 0, "magnetic_order": "none"}, "notes_on_the_results": {"notes": ["In μΩ cm, the resistivity is 1207 times the transport coupling, λ_tr, over the square of the plasma energy in eV, times 0.97 for how fully 300 K excites the phonons, and times 0.98 for the rest: the current favours the states that scatter least, and the bands change within kT of the Fermi level. The rise with temperature and the value at 77 K are by Ziman's formula, which at 77 K lay 10 to 80% above the full Boltzmann equation in our tests.", "The wire is a square one along c, the best of three directions at right angles, whose walls scatter every electron diffusely. Wires in other directions may differ: in our two tests on cubic metals, they gave up to 7% more in NiAl, and about twice as much in ReO₃.", "The mean free path isn't scaled to the converged plasma energy, and its convergence with the mesh for the Fermi surface wasn't checked. With an eighth of the points on the mesh for the Fermi surface, the resistivity comes out 2% lower, and changes by up to 3% along single directions, and the wire's differs by 2%. The full mesh's density of states is within 3% of the converged one. The phonons' own mesh wasn't refined. At q = (0, 0, 0.5) and q = (0.5, 0, 0.5) in the reciprocal axes of the cell that is given, where a distortion would double the primitive cell, the phonons are merely interpolated, so an instability there could be missed."]}, "run_times": {"this_property": ["r²SCAN single point, 2 runs (9 atoms): 13 s (54 k-points) and 38 s (588 k-points) on 4 vCPUs (Intel Xeon).", "r²SCAN relaxation (9 atoms, 225 k-points, 2 steps): 36 s on 4 vCPUs (Intel Xeon).", "r²SCAN DFPT electron–phonon coupling with its ground state, Boltzmann resistivity and Eliashberg equations (9 atoms, 324 k-points, 12-point q-mesh, 6,144-point fine k- and q-mesh): 8.8 min on 60 vCPUs (Intel Xeon).", "Together these used 8.9 vCPU-hours."]}}